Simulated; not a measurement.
{"formula": "NaHf2Te4", "space_group": "P2/m", "property": "orbital make-up of the electronic states", "method": {"name": "r²SCAN+rVV10, with Löwdin's projections of the states", "program": "our DFT code", "known_error": "In our tests on 61 crystals, our DFT code and VASP agreed within 0.05 eV on a centre and 1 point on a share nine times in ten, but another choice of orbitals often changes a share by 10 to 60% of itself, and typically moves a centre by 0.1 eV, or by 0.3 for an early metal's d and 0.7 for a metal's p."}, "notes": ["Our DFT code projects the states on free atoms' orbitals, made orthogonal by Löwdin's method, and our own script averages over energy, so counts and shares are approximate.", "A shell's centre is the mean energy of the middle 80% of its filled states, over all its element's atoms, and its marks are the means around their 10% and 90% points. Its count includes its share of the bonds, so a formally empty shell has one too.", "Energies are from the Fermi level, and states are counted down to −17 eV. A shell may have gaps between its marks, so its centre is a mean and needn't be a level. Weight in a distant band can pull a mark far out, and the centre too.", "Densities of states are of both spins, and are converged to about 5%, except beside narrow peaks and in dips. Those at the Fermi level are averaged over about 0.1 eV, so beside a steep edge they take in its tail.", "The rest of the states lies in shells that aren't named, such as most elements' outer s, or in no orbital, as between the atoms. Most metals' empty p shells aren't projected on, so their neighbours' counts and shares take in part of that weight.", "These states are calculated without spin–orbit coupling, which would split Hf 5d and Te 5p."], "values": {"filled_shells": {"Hf 5d": {"electrons_per_atom": 2.9, "centre_eV": null, "lower_mark_eV": null, "upper_mark_eV": -0.6}, "Te 5s": {"electrons_per_atom": 1.8, "centre_eV": -11.86, "lower_mark_eV": -12.5, "upper_mark_eV": -9.6}, "Te 5p": {"electrons_per_atom": 4.5, "centre_eV": -3.46, "lower_mark_eV": -5.1, "upper_mark_eV": -2.0}}, "states_at_the_fermi_level_per_eV_per_atom": 0.35, "mean_states_per_eV_per_atom_in_ranges_from_the_fermi_level": {"−1.5 to 0 eV": 0.15, "−0.3 to 0 eV": 0.34, "0 to 0.3 eV": 0.45, "0 to 1.5 eV": 0.54}, "shares_at_the_fermi_level_percent": {"Hf 5d": 77, "Te 5p": 16, "Te 5s": 1, "the rest": 7}, "states_at_the_fermi_level_per_eV_per_atom_of_its_element": {"Hf 5d": 0.95, "Te 5s": 0.005, "Te 5p": 0.097}}, "structure": {"cell": {"a": 6.925, "b": 4.01, "c": 7.673, "beta": 90.05}, "sites": [["Na", "1a", 0, 0, 0], ["Hf", "1c", 0, 0, 0.5], ["Hf", "1h", 0.5, 0.5, 0.5], ["Te", "2m", 0.3361, 0, 0.2735], ["Te", "2n", 0.17, 0.5, 0.7271]], "relaxed_in": "r²SCAN+rVV10", "starting_structure": "a calculated one from the Alexandria database"}, "ground_state": {"method": "r²SCAN+rVV10", "program": "our DFT code", "energy_above_hull_meV_per_atom": 0, "magnetic_order": "none"}, "repeats": [{"of": "the analysis of the shells", "report": ["Where the record gives no value, any figure that this repeat has for it isn't a value either.", "Our own script projected VASP's r²SCAN+rVV10 states of our DFT code's structure on free atoms' orbitals, made orthogonal by Löwdin's method, so counts and shares are approximate.", "Filled states per atom, of the shells that this analysis covers, with their centre, and in brackets their mean energies around the 10% and the 90% mark: Hf 5d, 2.9 electrons at −3.44 eV (−8.87 to −0.61); Te 5s, 1.8 electrons at −11.85 eV (−12.50 to −9.59); Te 5p, 4.5 electrons at −3.45 eV (−5.12 to −1.96).", "Energies are from the Fermi level, and states are counted down to −17 eV. A shell may have gaps between its marks, and a little weight in a distant band can pull either one far out."]}, {"of": "the analysis of the Fermi level", "report": ["Where the record gives no value, any figure that this repeat has for it isn't a value either.", "Our own script projected VASP's r²SCAN+rVV10 states of our DFT code's structure on free atoms' orbitals, made orthogonal by Löwdin's method, so counts and shares are approximate.", "States at the Fermi level, per eV and per atom of each element: Hf 5d 0.966, Te 5s 0.005 and Te 5p 0.098. So the states there are 77% Hf 5d, 1% Te 5s, 16% Te 5p and 6% in other orbitals.", "All the states, of both spins, per eV and atom: 0.357 at the Fermi level. Below it they average 0.343 over 0.3 eV and 0.154 over 1.5 eV, and above it 0.456 and 0.540.", "Within 1.5 eV of the Fermi level, and averaged over about 0.1 eV, that density is highest (0.65) at the upper end of that range. It is lowest (0.026) at −0.60 eV."]}], "notes_on_the_results": {"notes": ["Part of Hf 5d lies far down, among the s bands, which pull its lower mark down to −9.0 eV, and can pull its centre too, which comes out at −3.47 eV, so neither is given as a value.", "Within 1.5 eV of the Fermi level the density of states, per eV and atom and averaged over about 0.1 eV, is highest (0.64) at the upper end of that range. Within 1.5 eV of the Fermi level it is lowest (0.024) at −0.60 eV."]}, "run_times": {"this_property": ["Our DFT code, r²SCAN+rVV10 single point with density of states (7 atoms, 225 k-points, 1,440-point k-mesh for the density of states): 36 s on 16 vCPUs (Intel Xeon)."]}}